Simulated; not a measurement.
{"formula": "Li2ZnGe", "space_group": "F-43m", "property": "relaxed structure and ground state", "method": {"name": "PBEsol", "program": "dft", "in_general": "The crystal is relaxed with density functional theory in a plane-wave PAW code, using PBEsol, a GGA functional, with spin. DFT starts from a learned potential's guess (PET-MAD or PET-OMat) where that lies near the starting structure, and from the starting structure too where the guess goes far. A few collinear magnetic orders are tried wherever a moment survives, and the relaxation keeps the starting symmetry unless such an order lowers it. All this is at 0 K, for perfectly ordered crystals, without zero-point energy, spin–orbit coupling, a Hubbard U or long-range dispersion forces."}, "structure": {"cell": {"a": 6.074}, "sites": [["Li", "4a", 0, 0, 0], ["Li", "4c", 0.25, 0.25, 0.25], ["Zn", "4b", 0.5, 0.5, 0.5], ["Ge", "4d", 0.75, 0.75, 0.75]], "relaxed_in": "PBEsol", "starting_structure": "a measured one from the Crystallography Open Database", "before_relaxation": {"space_group": "F-43m", "cell": {"a": 6.114}, "sites": [["Li", "4a", 0, 0, 0], ["Li", "4c", 0.25, 0.25, 0.25], ["Zn", "4b", 0.5, 0.5, 0.5], ["Ge", "4d", 0.75, 0.75, 0.75]]}}, "values": {"volume_Å3_per_atom": 14.0, "density_g_per_cm3": 4.5, "formation_energy_eV_per_atom": -0.344, "band_gap_eV": 0.0, "magnetic_order": "none"}, "measured": ["Measured at an unlisted temperature: a = 6.114 Å (Solid State Sciences 8, 208, 2006; COD 1528672). The relaxed volume is 1.9% smaller."], "notes_on_the_results": {"notes": ["Relaxed Li₂ZnGe: space group F-43m, 4 atoms in the primitive cell, 14.00 Å³ per atom, 4.50 g/cm³", "Neighbours: Li1 has 4 Li at 2.63 Å, 4 Ge at 2.63 Å and 6 Zn at 3.04 Å. Li2 has 4 Li at 2.63 Å, 4 Zn at 2.63 Å and 6 Ge at 3.04 Å. Zn has 10 Li (4 at 2.63 and 6 at 3.04 Å) and 4 Ge at 2.63 Å. Ge has 10 Li (4 at 2.63 and 6 at 3.04 Å) and 4 Zn at 2.63 Å.", "Formation energy: −0.344 eV per atom, from bcc Li (space group Im-3m), hcp Zn (space group P6_3/mmc) and Ge (space group Fd-3m).", "Magnetism: no moments survive from a start with parallel spins.", "Band gap (PBEsol): none, or under 0.05 eV, as the valence and conduction bands touch or nearly do. They are at most 0.01 eV apart, and the search goes no further. The density of states at the Fermi level, averaged over about 0.1 eV, is under 0.02 per eV per atom."]}, "run_times": {"this_calculation": ["PBEsol single point, 3 runs (4 atoms): from 2 s (6×6×6 k-mesh, spin-polarised) to 2 s (8×8×8 k-mesh, light settings) on 4 vCPUs (AMD EPYC), summing to 6 s.", "PBEsol relaxation, 2 runs (4 atoms, 4 steps): 3 s (9×9×9 k-mesh) and 6 s (16×16×16 k-mesh) on 4 vCPUs (AMD EPYC).", "PBEsol single point with band energies, 3 runs (4 atoms, 9×9×9 k-mesh): from 2 s (bands at 12 k-points) to 5 s (bands at 413 k-points) on 4 vCPUs (AMD EPYC), summing to 11 s.", "Together these used 1.7 vCPU-minutes."]}}